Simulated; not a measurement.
{"formula": "Lu(SeO3)Cl", "space_group": "Pnma", "property": "band gap under pressure", "method": {"name": "r²SCAN, from cells of slightly less and more volume with the shape and atoms relaxed, at 0 K", "program": "dft", "known_error": "In our tests of r²SCAN on nine mostly stiff crystals without moments, the gap's dE/d ln V was on average 1.0 eV from the measured one and its dE/dP 7 meV per GPa, though a soft crystal's error per GPa can be many times that."}, "notes": ["The remaining notes are on the crystal's structure and ground state.", "The gap in r²SCAN is typically 20 to 30% too narrow, by our tests."], "caution": "Some of these results are doubtful; see the notes after them.", "structure": {"cell": {"a": 7.217, "b": 6.826, "c": 8.655}, "sites": [["Lu", "4c", 0.1006, 0.25, 0.0395], ["Se", "4c", 0.2103, 0.25, 0.6345], ["Cl", "4c", 0.4314, 0.25, 0.1863], ["O", "4c", 0.2514, 0.25, 0.8247], ["O", "8d", 0.139, 0.5716, 0.0696]], "relaxed_in": "r²SCAN", "starting_structure": "a calculated one from the Materials Project"}, "values": {"gap_slope_with_pressure_meV_per_GPa": -55.5, "gap_slope_with_log_volume_eV": 2.14, "least_direct_gap_slope_with_log_volume_eV": null, "hydrostatic_bulk_modulus_GPa": 38.6}, "ground_state": {"method": "r²SCAN", "program": "dft", "energy_above_hull_meV_per_atom": 0, "band_gap_eV": 4.93, "magnetic_order": "none"}, "notes_on_the_results": {"notes": ["With 2% less and more volume (steps of 0.02 in ln V), and the shape and atoms relaxed, the pressure changes by +0.83 and −0.71 GPa, which is a bulk modulus of 38.6 GPa. Each 1% of volume changes a by 0.85%, b by 0.15% and c by 0.00%.", "The r²SCAN gap changes by −44 meV when squeezed and by +42 meV when stretched, so dE/d ln V is 2.14 eV and dE/dP is −55.5 meV per GPa.", "The least direct gap changes by −38 meV when squeezed and by +24 meV when stretched. Those make no single slope. The squeezed side alone gives a dE/d ln V of 1.91 eV and the stretched side 1.22, and neither counts as a result."]}, "run_times": {"this_property": ["r²SCAN relaxation in a fixed cell, 8 runs (24 atoms, 96 k-points): from 16 s (2 steps) to 57 s (6 steps) on 16 vCPUs (Intel Xeon), summing to 5.0 min.", "r²SCAN single point with band energies, 3 runs (24 atoms, 24 k-points): from 6 s (bands at 32 k-points) to 17 s (bands at 30 k-points) on 16 vCPUs, summing to 39 s.", "Together these used 90 vCPU-minutes."]}}